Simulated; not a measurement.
{"formula": "VAl", "space_group": "P2_1/m", "property": "relaxed structure and formation energy", "method": {"name": "r²SCAN", "program": "dft", "known_error": "On magnetic metals in our tests, it missed measured formation enthalpies by 0.08 eV per atom and volumes by 2% on average. Its competing phases and elements may have used any of our builds. Put on one zero, their energies agreed within 0.13 meV per atom in nine of ten, but about one magnetic run in fifty ended in another state."}, "notes": ["A learned potential took the relaxation's first steps, and DFT finished it. No distortion of lower symmetry was looked for, except any that an order of spins or orbitals brings, so the crystal may be unstable against one.", "The hull is built from a list of measured and predicted phases of these elements, in the same method. Most of those were relaxed by a learned potential and then loosely by DFT, which in a few left the potential's cell as it was.", "In our tests the cohesive energies of 22 transition metals missed by 0.4 eV per atom on average, and a compound carries its elements' errors in proportion.", "The formation energy is relative to bcc V and fcc Al.", "r²SCAN can give a metal moments that are too large, or that the real one lacks, and can choose the wrong order.", "r²SCAN's large moments on V made several metals' volumes over 5% too large in our tests."], "caution": "Some of these results are doubtful; see the notes after them.", "structure": {"cell": {"a": 2.762, "b": 4.434, "c": 4.803, "beta": 94.74}, "sites": [["V", "2e", 0.0767, 0.25, 0.3437], ["Al", "2e", 0.5115, 0.25, 0.8361]], "relaxed_in": "r²SCAN", "before_relaxation": {"source": "a calculated one from the Alexandria database", "space_group": "P2_1/m", "cell": {"a": 2.712, "b": 4.349, "c": 4.868, "beta": 94.81}, "sites": [["V", "2e", 0.0677, 0.25, 0.3618], ["Al", "2e", 0.522, 0.25, 0.8453]]}}, "values": {"formation_energy_eV_per_atom": -0.351, "energy_above_hull_meV_per_atom": 0, "cohesive_energy_eV_per_atom": 4.48, "band_gap_eV": 0.0, "states_at_fermi_level_per_eV_per_atom": 0.05, "unenhanced_sommerfeld_coefficient_mJ_per_K2_per_mol_of_atoms": 0.11, "density_g_per_cm3": 4.41, "volume_Å3_per_atom": 14.66, "magnetic_order": "antiferromagnetic", "kind_of_order_is_decided_in_this_method": true, "net_moment_μB_per_formula_unit": 0.0, "dimensions_of_bonding": 3, "is_polar": false, "nearest_neighbours_Å": {"V–Al": 2.56}, "neighbours": {"V": "8 Al at 2.56 to 2.94 Å and 4 V (2 at 2.73 and 2 at 2.76 Å) [anticuboctahedron]", "Al": "8 V at 2.56 to 2.94 Å and 4 Al (2 at 2.72 and 2 at 2.76 Å) [anticuboctahedron]"}, "lowest_mixture_of_other_formulas": [{"formula": "V3Al", "space_group": "Fm-3m", "share_of_atoms": 0.5, "formation_energy_eV_per_atom": -0.278, "structure_is_from": "our own calculations"}, {"formula": "VAl3", "space_group": "I4/mmm", "share_of_atoms": 0.5, "formation_energy_eV_per_atom": -0.336, "structure_is_from": "the Materials Project"}], "energy_above_that_mixture_meV_per_atom": -44}, "notes_on_the_results": {"notes": ["The states at the Fermi level are averaged over about 0.1 eV. Its bands overlap so little that this average may be what gives it most of them, so they and the Sommerfeld coefficient are only rough.", "Another structure of this formula, one from the Materials Project in space group Cmmm, lies 41 meV per atom above the crystal.", "Not all of this formula's structures in our list were calculated, and another may lie nearer to the crystal in energy than the one that is 41 meV per atom higher.", "The relaxed crystal is itself among the listed phases, one from OQMD.", "Any gap is under 0.05 eV, as the valence and conduction bands touch or nearly do. They are at most 0.01 eV apart."]}, "run_times": {"relaxation_and_ground_state": ["The learned potential PET-OMat, first guess at the structure, which DFT may not use (4 atoms): 9 s on 4 vCPUs (AMD EPYC).", "r²SCAN single point, 8 runs (4 atoms): from 5 s (768 k-points, light settings) to 43 s (720 k-points, spin-polarised, light settings) on 4 vCPUs, summing to 1.8 min.", "r²SCAN single point, 15 runs (8 atoms, spin-polarised): from 4 s (384 k-points, light settings) to 12 s (360 k-points, light settings) on 16 vCPUs, summing to 1.8 min.", "r²SCAN relaxation, 2 runs (4 atoms): 20 s (648 k-points, 8 steps) and 23 s (660 k-points, 7 steps) on 4 vCPUs (Intel Xeon).", "r²SCAN relaxation, 2 runs: 13 s (4 atoms, 3,600 k-points, 6 steps) and 33 s (8 atoms, 336 k-points, spin-polarised, 8 steps) on 16 vCPUs.", "r²SCAN single point with band energies, 3 runs (8 atoms, 784 k-points, spin-polarised): from 10 s (bands at 514 k-points) to 11 s (bands at 8 k-points) on 16 vCPUs, summing to 32 s.", "Together these used 60 vCPU-minutes."]}}